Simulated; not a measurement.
{"material": "AuAl₂ on GaSb(001)", "family": "semiconductors under one contact", "design": {"semiconductor": "GaSb", "face": "(001)", "contact": "AuAl2"}, "name": "AuAl₂ on GaSb(001)", "semiconductor": "GaSb", "semiconductor_face": "(001)", "contact": "AuAl2", "contact_structure": "fluorite type", "contact_space_group": "Fm-3m", "spin": "none, so any magnetic order is left out", "terminating_element": null, "segregated_element": null, "method": "Periodic cells of alternating semiconductor and contact, each with two interfaces and its own orientation of the contact, which takes the strain. The learned potential PET-MAD chose each cell's endings and arrangement. Our DFT code then relaxed all but the semiconductor's middle in r²SCAN (PAW, 480 eV). A barrier joins r²SCAN's Fermi level to the bulk's HSE06 band edges through the electrostatic potential in that middle, with spin–orbit coupling in the valence edge. It and the interface energy are means of the cell's two interfaces. The interface energy is against the bulk semiconductor and the strained contact, whose strain energy is the learned potential's, at the chemical potentials given, which are in the middle of any range that is left free, and against the pure element for any added atoms. That with no reservoir has each cell at the potentials that favour it least, of those that the two crystals allow. A relaxation has settled once its forces are under 0.12 eV/Å and the next step promises under 0.03 eV, or once they are under 0.35 eV/Å and two steps have gained under 0.03 eV.", "check_against_measurements": {"summary": "The calculated electron barriers were compared with 84 published values, for cleanly laid metals and a few silicides on 16 semiconductors, and their difference between two semiconductors under one contact was 0.42 eV off (root mean square), or 0.38 eV without two partly finished cases. Diamond, SiC, GaN and ZnO were then set aside, as their barriers had been 0.6 to 1.2 eV off in separate checks of changing the contact, and on the other eleven it was 0.30 eV off, against 0.58 eV for predicting none, with barriers that were 0.16 eV too low on average, and nearly 0.4 eV on ZnS, ZnTe and CdTe. The difference between two contacts on one III–V crystal was worse than predicting none, and so was that between two nitrides or other such compounds on Si or Ge. On Ge, counting a later comparison, six of the seven contacts that were calculated under 0.35 eV measure 0.49 to 0.60. The ordered alloys, InAs, GaSb, AlSb, AlP, BP, BAs, BeTe, CdSe, the polar faces of CdS, compound contacts on any of these but Si and Ge, hole barriers, interface energies and the effect of changing the face are unchecked.", "properties": {"electron barrier": {"bar": "missed, with an error in a change of 0.42 eV, against a bar of 0.40 and 1.50 for predicting no change, once two partly finished cases are counted", "least_change_taken_as_resolved": "0.45 eV"}}, "failed": {"a barrier's change between two contacts on one III–V crystal": "an error in a change of 0.22 eV, against a bar of 0.40 and 0.17 for predicting no change", "a barrier's change between two nitrides or other such compounds on Si or Ge": "an error in a change of 0.36 eV, against a bar of 0.40 and 0.26 for predicting no change"}}, "notes": ["with one cell, the barrier is that of the arrangement found, and another search could give a different one", "every interface is clean and at 0 K; the search lets the outer 3 to 4 Å of each crystal mix, which for a reactive metal can take up most or all of the contact, as that may be only 11 Å thick", "the search is short and can miss the lowest arrangement, and the barriers have no image lowering or band bending", "the k-mesh is shifted to leave out the zone's centre, so states at a band's very edge aren't sampled; a negative barrier means that the Fermi level lies in the band, and its size is rough", "VASP supplied the band edges' small steps from the k-mesh to the true extrema, and the spin–orbit shift"], "caution": "Some of these results are doubtful; see the notes after them.", "electron_barrier_eV": 0.48, "hole_barrier_eV": 0.05, "hse06_band_gap_eV": 0.54, "interface_energy_J_per_m2": 0.6, "interface_energy_with_no_reservoir_J_per_m2": 1.01, "values_are": "means over the cells", "cells_without_a_result": 0, "barrier_standard_error_eV": 0.14, "barrier_standard_error_is": "from the 0.14 eV by which such a contact's cells usually scatter", "chemical_potentials_against_the_elements_eV": {"Ga": -0.23, "Sb": -0.23, "Au": -0.73, "Al": -0.36}, "cells": [{"contact_face": "(100)", "contact_strains_percent": [2.0, 2.0], "area_angstrom2": 37.6, "formula": "Al16Au10Ga16Sb18", "electron_barrier_eV": 0.48, "hole_barrier_eV": 0.05, "interface_energy_J_per_m2": 0.6, "k_mesh": [4, 4, 1], "largest_force_eV_per_angstrom": 0.034, "relaxation_settled": true, "thickest_mixed_layer_angstrom": 0.0, "contact_atoms": 26, "contact_atoms_over_3.6_angstrom_from_the_semiconductors": 18, "structure_from_the_learned_potential": {"lattice_angstrom": [[4.336, 4.336, 0.0], [-4.336, 4.336, 0.0], [2.166, -2.173, 39.606]], "species": ["Au", "Au", "Al", "Al", "Al", "Al", "Au", "Au", "Sb", "Sb", "Ga", "Ga", "Sb", "Sb", "Ga", "Ga", "Sb", "Sb", "Ga", "Ga", "Sb", "Sb", "Ga", "Ga", "Sb", "Sb", "Ga", "Ga", "Sb", "Sb", "Ga", "Ga", "Sb", "Sb", "Ga", "Ga", "Sb", "Sb", "Ga", "Ga", "Sb", "Sb", "Au", "Au", "Al", "Al", "Al", "Al", "Au", "Au", "Al", "Al", "Al", "Al", "Au", "Au", "Al", "Al", "Al", "Al"], "cartesian_positions_angstrom": [[-2.17, 6.51, -17.613], [-2.17, 2.174, -17.613], [2.17, 4.343, -16.151], [-2.166, 4.343, -16.151], [-0.003, 2.171, -16.141], [-0.003, 6.507, -16.141], [0.004, 8.675, -14.754], [0.004, 4.338, -14.754], [0.006, 2.173, -13.073], [0.006, 6.509, -13.073], [2.172, 2.174, -11.53], [2.172, 6.51, -11.53], [-2.165, 4.341, -9.978], [2.171, 4.341, -9.978], [-4.334, 4.339, -8.44], [0.002, 4.338, -8.44], [0.001, 2.17, -6.9], [0.0, 6.506, -6.901], [-2.168, 2.168, -5.366], [2.168, 2.168, -5.366], [-2.168, 4.336, -3.833], [2.168, 4.336, -3.833], [0.0, 0.0, -2.3], [0.0, 4.336, -2.3], [0.0, 2.168, -0.766], [0.0, 6.504, -0.766], [-2.168, 2.168, 0.766], [2.168, 2.168, 0.766], [-2.168, 4.336, 2.3], [2.168, 4.336, 2.3], [0.0, 0.0, 3.833], [0.0, 4.336, 3.833], [0.0, 2.168, 5.366], [0.0, 6.504, 5.366], [-2.169, 2.166, 6.904], [2.168, 2.166, 6.904], [2.167, 4.334, 8.441], [-2.169, 4.333, 8.441], [-0.001, 4.331, 9.992], [-0.001, 8.667, 9.992], [-0.008, 2.163, 11.533], [-0.008, 6.499, 11.533], [2.159, 2.17, 13.213], [2.159, 6.506, 13.213], [-0.01, 2.169, 14.601], [-0.009, 6.505, 14.601], [2.159, 4.338, 14.606], [-2.177, 4.337, 14.606], [-0.008, 4.337, 16.074], [4.328, 4.337, 16.074], [-0.007, 2.17, 17.569], [-0.007, 6.506, 17.569], [-2.178, 4.337, 17.553], [2.158, 4.337, 17.554], [2.162, 2.168, 19.034], [2.162, 6.504, 19.034], [2.163, 4.337, 20.493], [-2.173, 4.337, 20.493], [-0.008, 6.505, 20.511], [-0.008, 2.169, 20.511]]}, "structure_relaxed_in_r2scan": {"lattice_angstrom": [[4.336, 4.336, 0.0], [-4.336, 4.336, 0.0], [2.151, -2.167, 39.6]], "species": ["Au", "Au", "Al", "Al", "Al", "Al", "Au", "Au", "Sb", "Sb", "Ga", "Ga", "Sb", "Sb", "Ga", "Ga", "Sb", "Sb", "Ga", "Ga", "Sb", "Sb", "Ga", "Ga", "Sb", "Sb", "Ga", "Ga", "Sb", "Sb", "Ga", "Ga", "Sb", "Sb", "Ga", "Ga", "Sb", "Sb", "Ga", "Ga", "Sb", "Sb", "Au", "Au", "Al", "Al", "Al", "Al", "Au", "Au", "Al", "Al", "Al", "Al", "Au", "Au", "Al", "Al", "Al", "Al"], "cartesian_positions_angstrom": [[-2.162, 6.505, -17.61], [-2.162, 2.169, -17.61], [2.17, 4.337, -16.115], [-2.166, 4.337, -16.115], [0.006, 2.173, -16.142], [0.006, 6.509, -16.142], [0.004, 8.677, -14.723], [0.004, 4.341, -14.723], [-0.002, 2.172, -13.025], [-0.002, 6.508, -13.025], [2.167, 2.173, -11.499], [2.167, 6.509, -11.498], [-2.168, 4.34, -9.95], [2.168, 4.339, -9.95], [-4.336, 4.338, -8.42], [0.0, 4.338, -8.42], [-0.0, 2.169, -6.892], [-0.001, 6.505, -6.892], [-2.168, 2.168, -5.366], [2.168, 2.168, -5.366], [-2.168, 4.336, -3.833], [2.168, 4.336, -3.833], [0.0, 0.0, -2.3], [0.0, 4.336, -2.3], [0.0, 2.168, -0.766], [0.0, 6.504, -0.766], [-2.168, 2.168, 0.766], [2.168, 2.168, 0.766], [-2.168, 4.336, 2.3], [2.168, 4.336, 2.3], [0.0, 0.0, 3.833], [0.0, 4.336, 3.833], [0.0, 2.168, 5.366], [0.0, 6.504, 5.366], [-2.168, 2.164, 6.896], [2.168, 2.164, 6.896], [2.168, 4.331, 8.426], [-2.169, 4.331, 8.426], [0.0, 4.328, 9.971], [-0.0, 8.664, 9.971], [-0.007, 2.159, 11.492], [-0.007, 6.494, 11.492], [2.162, 2.166, 13.187], [2.162, 6.502, 13.187], [-0.006, 2.168, 14.605], [-0.006, 6.504, 14.605], [2.16, 4.333, 14.578], [-2.176, 4.333, 14.578], [-0.008, 4.335, 16.073], [4.328, 4.335, 16.073], [-0.01, 2.167, 17.568], [-0.01, 6.503, 17.568], [-2.176, 4.335, 17.539], [2.16, 4.335, 17.539], [2.158, 2.166, 19.031], [2.158, 6.502, 19.031], [2.157, 4.335, 20.495], [-2.179, 4.335, 20.495], [-0.01, 6.505, 20.524], [-0.01, 2.169, 20.524]]}}], "notes_on_the_results": {"notes": ["in cell 1 the two interfaces together are rich in the semiconductor's anions, as the search could choose among a face's endings and add atoms; a real contact with fewer to draw on could have another barrier", "the search could add or remove atoms at the chemical potentials given, as if from a reservoir, and the interface energy includes what that gained; had the two crystals been their only source, with pure elements left over, the same cells would give 1.01 J/m², or less if those elements reacted in turn", "the calculated gap is 0.2 to 0.4 eV narrower than the measured one"]}, "run_times": ["structure search with the learned potential PET-MAD, 2 runs (60 to 131 atoms): 464 to 523 s each on 16 vCPUs (AMD EPYC).", "r²SCAN relaxation in our DFT code (60 atoms): 37 s on 16 vCPUs (AMD EPYC).", "r²SCAN single point in our DFT code (60 atoms): 104 s on 16 vCPUs (AMD EPYC)."]}